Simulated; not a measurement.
{"formula": "Ho7Rh3", "space_group": "P6_3mc", "property": "phonon-limited electrical resistivity", "method": {"name": "An attempt at harmonic phonons and their coupling to the electrons by linear response in r²SCAN, without spin–orbit coupling, and then at the Boltzmann equation, whose result our own script scales to the converged plasma energy", "program": "our DFT code"}, "notes": ["Our DFT code relaxed the crystal again in r²SCAN, where its volume is the same. Linear response gave its harmonic phonons and their coupling to the electrons, on a mesh that stands for a supercell 12 Å wide. The electrons' smearing of 0.4 eV, with which the phonons were calculated, can hide a weak charge-density wave. For the sums over the Fermi surface, the phonons and their coupling were interpolated onto a much denser mesh.", "The 4f moments of Ho, which would scatter the carriers too, are left out.", "The remaining notes are on the crystal's structure and ground state.", "Ho is calculated as trivalent, with its 4f electrons held in the core, so their moment and levels are left out. Its PAW file is pslibrary's, regenerated with an added f projector that was set by agreement with VASP."], "caution": "Some of these results are doubtful; see the notes after them.", "values": {"resistivity_300K_microohm_cm": null}, "structure": {"cell": {"a": 9.69, "c": 6.126}, "sites": [["Ho", "2b", "1/3", "2/3", 0], ["Ho", "6c", 0.1237, 0.8763, 0.2057], ["Ho", "6c", 0.4586, 0.5414, 0.5165], ["Rh", "6c", 0.1898, 0.8102, 0.7797]], "relaxed_in": "r²SCAN", "starting_structure": "a calculated one from the Materials Project"}, "ground_state": {"method": "r²SCAN", "program": "our DFT code", "energy_above_hull_meV_per_atom": 4, "magnetic_order_without_4f_moments": "none"}, "notes_on_the_results": {"notes": ["No value is given. It is a semimetal or a poor metal, with a plasma energy of 0.9 eV in r²SCAN, whose few carriers depend too much on the functional and the mesh.", "The run's numbers follow all the same. They may be far off.", "By the Boltzmann equation, phonons give a perfect crystal 375 μΩ cm at 300 K, as the inverse of its mean conductivity. It is 480 in the plane of a and b, and 261 along c.", "Carriers, in r²SCAN: a plasma energy of 0.94 eV, 0.41 states per eV per atom at the Fermi level, and a root mean square speed of 0.14 × 10⁶ m/s. The plasma energy is a root mean square over directions. It is 0.884 in the plane of a and b, and 1.04 along c. The density of states is averaged over much less than 0.1 eV, and a mean over that range differs from it.", "Scattering: λ = 0.37, and λ_tr = 0.37 with each collision counted by how much it turns the current. Half of λ_tr comes from phonons under 6.7 meV. The lifetime, by Drude's formula, is 14.7 fs.", "In μΩ cm, the resistivity is 1207 λ_tr over the square of the plasma energy in eV, times 0.99 for how fully 300 K excites the phonons, and times 0.75 for the rest: the current favours the states that scatter least, and the bands change within kT of the Fermi level. With only the temperature and the phonons' excitation changed, as in Ziman's formula, it rises by 0.339% per K at 300 K, and falls to 85.8 μΩ cm at 77 K, where that formula errs high. Half of the resistivity at 77 K comes from phonons under 6.1 meV.", "The mean free path, weighted by the current, is 1.67 nm. That is so short that a real crystal's resistivity would begin to saturate, below this value. A square wire 8 nm wide along c, the best of three directions at right angles, would have 292 μΩ cm, if its walls scatter every electron diffusely. Wires in other directions may differ: in our two tests on cubic metals, they gave up to 7% more in NiAl, and about twice as much in ReO₃.", "By Drude's formula, the resistivity is scaled from the plasma energy on the Fermi surface's mesh to the converged one. The mean free path isn't scaled, and its change with the mesh isn't given. With an eighth of the points on the mesh for the Fermi surface, the resistivity comes out 2% higher, and changes by up to 3% along single directions, and the wire's differs by 3%. The density of states on the mesh for the Fermi surface is 7% below the converged one, so λ is probably about as much too low. The figure that is given for the states at the Fermi level is the converged one, and not the mesh's. The phonons' own mesh wasn't refined."], "on_the_method": {"known_error": "In our tests it gave 0.35 to 1.6 times the measured resistivities of 37 compounds, and typically 0.85 times, but no crystal in those tests has 4f moments. Those runs had passed the checks that this one failed."}}, "run_times": {"this_property": ["Our DFT code, r²SCAN single point (20 atoms, 36 k-points): 33 s on 4 vCPUs (AMD EPYC).", "Our DFT code, r²SCAN single point (20 atoms, 200 k-points): 29 s on 16 vCPUs (AMD EPYC).", "Our DFT code, r²SCAN relaxation (20 atoms, 96 k-points, 2 steps): 15 s on 16 vCPUs (AMD EPYC).", "Our DFT code, r²SCAN DFPT electron–phonon coupling with its ground state, Boltzmann resistivity and Eliashberg equations (20 atoms, 6×6×6 k-mesh, 2×2×2 q-mesh, 14×14×14 fine k- and q-mesh): 51 min on 60 vCPUs (Intel Xeon).", "Together these used 52 vCPU-hours."]}}